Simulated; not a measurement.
{"formula": "MgPt7Sb2", "space_group": "I4/mmm", "property": "electric field gradients and quadrupole couplings", "method": {"name": "r²SCAN", "program": "dft", "known_error": "These runs use's own PAW data, which differ from the ground state's."}, "notes": ["The gradients are for atoms at rest. Vzz is the tensor's principal value of largest size. A coupling is the size of eQVzz/h, for the isotope's tabulated quadrupole moment Q (Stone, IAEA, INDC(NDS)-0833, 2021). A site's number counts its element's sites in the structure's order.", "Spin–orbit coupling is left out, which can move the gradients at and beside Pt and Sb. In our tests it moved some heavy elements' by next to nothing, and Bi's in Bi₂Se₃ by over half."], "caution": "Some of these results are doubtful; see the notes after them.", "structure": {"cell": {"a": 3.952, "c": 22.655}, "sites": [["Mg", "2a", 0, 0, 0], ["Pt", "2b", 0, 0, 0.5], ["Pt", "4d", 0, 0.5, 0.25], ["Pt", "8g", 0, 0.5, 0.0874], ["Sb", "4e", 0, 0, 0.3323]], "relaxed_in": "r²SCAN", "starting_structure": "a calculated one from the Alexandria database"}, "values": {"sites": {"Mg": {"Vzz_1e21_V_per_m2": -0.15, "asymmetry": 0.0, "isotope": "25Mg", "quadrupole_coupling_size_MHz": 0.733, "highest_NQR_line_MHz": 0.22}, "Pt1": {"Vzz_1e21_V_per_m2": -10.4, "asymmetry": 0.0, "Vzz_axis": "along c"}, "Pt2": {"Vzz_1e21_V_per_m2": 18.0, "asymmetry": 0.0, "Vzz_axis": "along c"}, "Pt3": {"Vzz_1e21_V_per_m2": 11.1, "asymmetry": 0.06, "Vzz_axis": "along c"}, "Sb": {"Vzz_1e21_V_per_m2": -3.44, "asymmetry": 0.0, "isotope": "121Sb", "quadrupole_coupling_size_MHz": 45.2, "highest_NQR_line_MHz": 13.5}}}, "ground_state": {"method": "r²SCAN", "program": "dft", "energy_above_hull_meV_per_atom": 17, "magnetic_order": "none"}, "notes_on_the_results": {"notes": ["By Löwdin's projections in the DFT code, Pt1's d orbitals hold 9.19 electrons, and dxy + dx²−y² − (dxz + dyz)/2 − dz² is +0.08, with z along the axis of Vzz; Pt2's d orbitals hold 9.10 electrons, and dxy + dx²−y² − (dxz + dyz)/2 − dz² is −0.03, with z along the axis of Vzz; Pt3's d orbitals hold 9.11 electrons, and dxy + dx²−y² − (dxz + dyz)/2 − dz² is −0.05, with z along the axis of Vzz. These counts move charge from anions to cations, so they compare only between sites with like neighbours, and to about 0.03 electron. A positive imbalance makes Vzz more positive, but uneven p orbitals, which aren't counted, often outweigh it.", "The gradient at Pt1, Pt2 and Pt3 is what is left of large parts that cancel.", "At Mg and Sb, a coarser mesh of k-points may change the gradient by up to a quarter, or by 0.04 × 10²¹ V/m² where it is small.", "We haven't compared a gradient at Pt1, Pt2 and Pt3 with measurement, so the known error doesn't cover it."]}, "run_times": {"this_property": ["r²SCAN single point with electric field gradients (10 atoms, 2,304 k-points): 2.1 min on 4 vCPUs (Intel Xeon).", "r²SCAN single point with electric field gradients on a coarser k-mesh as a check (10 atoms, 1,024 k-points): 85 s on 4 vCPUs (Intel Xeon).", "r²SCAN single point (10 atoms, 675 k-points): 28 s on 4 vCPUs (AMD EPYC).", "Together these used 16 vCPU-minutes."]}}